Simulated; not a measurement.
{"material": "amorphous Hf₆₇La₁₈Y₁₅ oxynitride with 24% N", "family": "amorphous high-κ oxides", "design": {"base": "Hf", "second": "Y", "second_percent": 15, "third": "La", "third_percent": 18, "fourth": null, "fourth_percent": 0, "nitrogen": 24}, "nominal_atomic_percent": {"Hf": 25.39, "La": 6.82, "N": 14.9, "O": 47.19, "Y": 5.69}, "method": "One cell of this glass, which learned potentials quenched from the melt and DFT then relaxed. One cell's values scatter about the glass's. Springs kept the hot anions from pairing. So fast a quench leaves more disorder than a real glass has, and the composition may really crystallise or unmix. VASP then calculated the cells in r²SCAN+rVV10 at one k-point, without spin. A cell counts as relaxed if no force is over 0.15 eV/Å. A learned potential proposes how the ions follow a strain or a field, and directions in which it slides are pinned. That can leave one cell's modulus a fifth too high. The moduli are Voigt's averages, an upper bound. Neighbours are counted within 1.32 times the cation's usual distance to its three nearest anions, and their means are over the cations. The mean bond length averages each kind of bond's median. The formation energy is from the elements' crystals and molecules, whose runs had their own cutoff and k-meshes, with no correction. The electrons' responses are plain r²SCAN's. The spectrum is of independent electrons on a finer mesh, with the empty bands raised by HSE06's shift. Tauc's line is fitted where α is 30,000 to 200,000 per cm, and no gap is given where it ends well below the cells' lowest transitions. The index is at 633 nm, from ε∞ in a finite field, with that spectrum's dispersion.", "check_against_measurements": {"summary": "Against measurements on dense films and bulk glasses of oxides and oxynitrides, this method's mean error, and its root-mean-square error in a change, were: density 1% low and 5% (45 cases); Young's modulus 18% low and 21% (29 cases); index 1% high and 3% (34 cases); dielectric constant κ 3% low and 37% (76 cases); Tauc gap 13% low and 23% (31 cases, and 1 with no value). Over amorphous materials of all sorts, they were 1% high and 2% for 50 bond lengths, and 1% high and 13% for 53 coordination numbers. No formation energy or thermal conductivity was compared.", "properties": {"density": {"bar": "met", "least_change_taken_as_resolved": "12%"}, "Young's modulus": {"bar": "missed, with an error in a change of 21% (23% among films), against a bar of 11% and 64% for predicting no change", "least_change_taken_as_resolved": "26%"}, "refractive index": {"bar": "missed, with an error in a change of 4.1% among films, against a bar of 3.5% and 19% for predicting no change", "least_change_taken_as_resolved": "7%"}, "dielectric constant κ": {"bar": "missed, with an error in a change of 37% (45% among films), against a bar of 15% and 90% for predicting no change", "least_change_taken_as_resolved": "57%"}, "Tauc gap": {"bar": "missed, with an error in a change of 23%, against a bar of 9% and 39% for predicting no change", "least_change_taken_as_resolved": "26%"}, "mean bond length": {"bar": "missed, with an error in a change of 2.7% among films, against a bar of 2% and 22% for predicting no change", "least_change_taken_as_resolved": "4%"}, "mean coordination number": {"bar": "missed, with an error in a change of 13% (15% among films), against a bar of 10% and 69% for predicting no change", "least_change_taken_as_resolved": "17%"}}}, "atoms_in_the_cell": {"Hf": 25, "La": 7, "N": 15, "O": 47, "Y": 6}, "density_g_per_cm3": 8.174, "youngs_modulus_gpa": 137.565, "mean_coordination": 6.053, "mean_bond_length_angstrom": 2.217, "formation_energy_ev_per_atom": -3.226, "static_dielectric_constant": 22.029, "refractive_index": 2.22, "tauc_gap_ev": 3.845, "bulk_modulus_gpa": 107.996, "shear_modulus_gpa": 53.415, "electronic_dielectric_constant": 4.707, "hse06_gap_between_levels_at_gamma_ev": 3.677, "failures": [], "structure_from_the_learned_potential": {"cubic_cell_side_angstrom": 11.218, "positions_angstrom": {"Hf": [[2.093, 2.311, 6.047], [10.546, 3.698, 6.386], [5.115, 6.691, 8.035], [8.846, 7.955, 3.207], [3.66, 7.834, 3.267], [7.226, 1.678, 4.308], [8.494, 1.067, 8.897], [0.458, 2.115, 8.858], [6.212, 3.688, 10.238], [1.813, 7.259, 9.011], [5.523, 2.49, 2.082], [2.816, 4.348, 8.583], [3.935, 10.816, 4.47], [5.341, 1.447, 7.67], [6.243, 7.181, 5.08], [10.689, 9.024, 7.913], [3.105, 1.225, 10.763], [0.946, 9.228, 4.476], [6.206, 9.896, 2.571], [3.595, 8.677, 0.282], [9.434, 6.769, 5.996], [0.817, 9.963, 10.547], [9.259, 9.713, 0.577], [9.211, 4.615, 3.716], [1.388, 11.176, 2.125]], "La": [[1.604, 6.12, 5.802], [6.404, 9.448, 9.875], [9.615, 1.831, 1.102], [6.54, 6.556, 0.898], [8.884, 6.508, 9.426], [3.344, 4.715, 0.726], [0.479, 6.744, 1.72]], "N": [[10.658, 5.225, 4.994], [0.159, 7.065, 7.676], [6.934, 2.548, 8.672], [1.369, 9.277, 8.692], [5.115, 9.06, 4.13], [3.051, 6.243, 7.711], [3.908, 7.014, 1.406], [5.429, 9.486, 0.74], [10.969, 10.951, 0.865], [1.038, 3.753, 7.595], [5.768, 5.524, 6.537], [5.534, 0.59, 3.303], [0.285, 2.423, 5.157], [2.589, 9.737, 2.962], [7.97, 5.917, 4.845]], "O": [[6.73, 11.17, 8.186], [2.568, 9.529, 5.652], [3.877, 3.364, 2.736], [2.244, 2.897, 9.996], [8.239, 11.189, 10.644], [4.743, 4.787, 9.499], [6.393, 3.525, 3.63], [9.896, 2.072, 7.543], [2.694, 1.257, 4.407], [8.212, 9.881, 2.38], [6.076, 2.333, 5.928], [5.828, 4.298, 0.997], [7.658, 1.86, 2.25], [9.248, 6.12, 2.287], [4.507, 6.307, 4.294], [6.561, 7.057, 9.416], [10.312, 8.524, 1.882], [8.7, 3.061, 5.124], [1.739, 7.357, 3.783], [9.144, 5.14, 7.42], [1.583, 4.88, 2.034], [10.402, 3.361, 2.535], [10.482, 7.892, 4.532], [8.224, 0.201, 5.204], [2.615, 10.556, 0.34], [9.327, 10.762, 7.791], [6.835, 7.624, 2.853], [2.033, 1.722, 1.427], [4.897, 2.15, 0.062], [3.993, 8.203, 9.592], [1.333, 0.583, 9.808], [8.014, 8.436, 5.062], [8.793, 8.063, 7.586], [0.18, 10.967, 3.754], [4.081, 0.504, 9.108], [1.532, 8.104, 11.145], [11.185, 9.824, 6.164], [10.011, 2.078, 10.024], [3.765, 2.857, 7.393], [10.241, 9.086, 10.015], [1.259, 0.918, 7.297], [1.925, 5.538, 10.107], [8.075, 8.153, 11.212], [4.49, 0.092, 6.382], [2.521, 4.078, 5.039], [5.839, 8.237, 6.89], [7.784, 4.828, 10.52]], "Y": [[4.695, 4.178, 4.826], [2.741, 10.539, 7.639], [7.364, 4.063, 6.724], [1.43, 3.121, 3.204], [10.357, 0.572, 5.75], [7.57, 9.817, 6.615]]}}, "structure_relaxed_by_dft": {"cubic_cell_side_angstrom": 11.208, "positions_angstrom": {"Hf": [[2.219, 2.138, 6.008], [10.585, 3.628, 6.334], [5.096, 6.722, 8.067], [8.835, 7.944, 3.205], [3.648, 7.777, 3.246], [7.249, 1.647, 4.305], [8.489, 1.09, 8.86], [0.498, 2.071, 8.817], [6.202, 3.695, 10.24], [1.742, 7.225, 9.02], [5.566, 2.481, 2.081], [2.797, 4.34, 8.574], [3.845, 10.778, 4.419], [5.307, 1.508, 7.663], [6.221, 7.187, 5.116], [10.674, 9.034, 7.952], [3.078, 1.23, 10.783], [0.902, 9.156, 4.458], [6.208, 9.875, 2.597], [3.613, 8.689, 0.278], [9.438, 6.739, 6.014], [0.833, 9.968, 10.626], [9.269, 9.737, 0.609], [9.15, 4.586, 3.703], [1.469, 0.048, 2.264]], "La": [[1.643, 6.046, 5.746], [6.406, 9.488, 9.861], [9.661, 1.867, 1.064], [6.571, 6.557, 0.909], [8.879, 6.532, 9.417], [3.371, 4.703, 0.745], [0.346, 6.593, 1.601]], "N": [[10.641, 5.193, 4.968], [0.129, 7.036, 7.678], [6.906, 2.57, 8.651], [1.329, 9.265, 8.735], [5.062, 9.061, 4.15], [3.026, 6.265, 7.731], [3.996, 7.011, 1.373], [5.427, 9.557, 0.749], [10.972, 10.978, 0.932], [1.091, 3.685, 7.533], [5.783, 5.559, 6.568], [5.537, 0.586, 3.349], [0.357, 2.344, 5.131], [2.579, 9.689, 2.95], [7.954, 5.881, 4.869]], "O": [[6.673, 11.188, 8.054], [2.544, 9.525, 5.66], [3.928, 3.34, 2.756], [2.241, 2.879, 9.936], [8.229, 11.193, 10.608], [4.734, 4.821, 9.53], [6.455, 3.53, 3.631], [9.886, 2.058, 7.507], [2.466, 1.125, 4.042], [8.218, 9.857, 2.402], [6.111, 2.313, 5.917], [5.859, 4.288, 1.008], [7.693, 1.856, 2.244], [9.135, 6.105, 2.255], [4.471, 6.291, 4.339], [6.539, 7.091, 9.449], [10.333, 8.477, 1.887], [8.742, 3.023, 5.096], [1.728, 7.329, 3.775], [9.154, 5.122, 7.422], [1.713, 5.005, 2.176], [10.439, 3.479, 2.451], [10.452, 7.833, 4.52], [8.238, 0.172, 5.195], [2.628, 10.573, 0.412], [9.324, 10.743, 7.819], [6.799, 7.663, 2.881], [2.012, 1.816, 1.337], [4.878, 2.182, 0.072], [4.023, 8.332, 9.554], [1.361, 0.552, 9.804], [7.998, 8.399, 5.068], [8.781, 8.055, 7.588], [0.12, 10.866, 3.751], [4.107, 0.515, 9.09], [1.554, 8.096, 11.174], [11.134, 9.734, 6.153], [10.02, 2.038, 9.975], [3.814, 2.969, 7.396], [10.238, 9.085, 10.066], [1.254, 0.855, 7.286], [1.842, 5.516, 10.146], [8.089, 8.161, 0.018], [3.963, 0.579, 6.247], [2.585, 3.95, 5.058], [5.805, 8.281, 6.912], [7.79, 4.832, 10.504]], "Y": [[4.736, 4.164, 4.832], [2.778, 10.444, 7.693], [7.395, 4.073, 6.699], [1.435, 3.154, 3.207], [10.387, 0.52, 5.725], [7.615, 9.788, 6.611]]}}, "run_times": ["melt and quench on the learned potential PET-MAD-S 1.6 (with VASP's single points, to correct its pressure), 6 runs (98 to 103 atoms): 7,326 to 11,008 s each on 4 vCPUs (AMD EPYC).", "r²SCAN+rVV10 relaxation in VASP, 6 runs (98 to 103 atoms): 544 to 2,136 s each on 16 vCPUs (AMD EPYC, Intel Xeon).", "r²SCAN response to a field in VASP, 4 runs (98 to 103 atoms): 3,270 to 4,298 s each on 16 vCPUs (AMD EPYC).", "r²SCAN+rVV10 force constants in VASP, 4 runs (98 to 103 atoms): 764 to 1,882 s each on 16 vCPUs (AMD EPYC, Intel Xeon).", "r²SCAN+rVV10 elastic constants in VASP, 6 runs (98 to 103 atoms): 1,456 to 5,692 s each on 16 vCPUs (AMD EPYC, Intel Xeon).", "HSE06 levels in VASP, 4 runs (98 to 103 atoms): 325 to 595 s each on 16 vCPUs (Intel Xeon).", "r²SCAN optical spectrum in VASP, 4 runs (98 to 103 atoms): 781 to 1,309 s each on 16 vCPUs (AMD EPYC, Intel Xeon)."]}